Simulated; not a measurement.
{"formula": "BaVSe3", "space_group": "P6_3/mmc", "property": "Bader charges", "method": {"name": "r²SCAN, with Bader's analysis of the density", "program": "our DFT code", "known_error": "In our tests on over 100 crystals, our DFT code's and VASP's mean charges of an element differed by 0.01 e in the median, and by about 0.3 e at most, in perchlorates, where our DFT code's match a calculation with all the electrons."}, "notes": ["A Bader charge is not an oxidation state: in a salt it's usually smaller, and in an alloy it also counts how the atoms share the space.", "Our own script averages the atoms' charges, and gives any maximum of the density on a bond between two like atoms of a non-metal or metalloid to those atoms.", "Electrons between the atoms, as in an electride, count as an atom's unless the density has a maximum there.", "The remaining notes are on the crystal's structure and ground state.", "A real form can lie above another if it is made at high pressure or temperature. DFT can also misrank two forms, as r²SCAN puts rutile above anatase, and hcp Co above bcc.", "Without a U, r²SCAN can turn an insulating sulfide or selenide with moments into a metal, as r²SCAN did GaV₄S₈ in our tests, though most such metals had no gap in HSE06 either.", "r²SCAN can give a metal moments that are too large, or that the real one lacks, and can choose the wrong order."], "values": {"mean_charges_e": {"Ba": 1.53, "V": 1.42, "Se": -0.98}, "mean_basin_volumes_Å3": {"Ba": 27.3, "V": 9.9, "Se": 30.0}}, "structure": {"cell": {"a": 6.983, "c": 6.024}, "sites": [["Ba", "2c", "1/3", "2/3", 0.25], ["V", "2a", 0, 0, 0], ["Se", "6h", 0.8333, 0.6666, 0.25]], "relaxed_in": "r²SCAN", "starting_structure": "a measured one from the Crystallography Open Database"}, "ground_state": {"method": "r²SCAN", "program": "our DFT code", "energy_above_hull_meV_per_atom": 21, "magnetic_order": "ferromagnetic"}, "notes_on_the_results": {"notes": ["The remaining notes are on the crystal's structure and ground state.", "Another structure of this formula, one from the Materials Project in space group Cmc2_1, lies 15 meV per atom below the crystal."]}, "run_times": {"this_property": ["Our DFT code, r²SCAN single point with Bader charges (10 atoms, 384 k-points, spin-polarised): 67 s on 4 vCPUs (AMD EPYC)."]}}